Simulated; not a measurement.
{"what": "The least recoil energy that knocks Cl off a surface, as in sputtering and in the ion step of plasma atomic layer etching", "surface": "bare Al(110), then modified (added Cl: 12 in the cell, or 13.3 per nm²)", "kick": "It's given to the Cl atom, along the outward normal.", "series": "Other records change the material, its ending, the modifier, its coverage, the kicked atoms or the angle.", "method": "Born–Oppenheimer molecular dynamics in plane-wave PAW DFT, with r²SCAN in VASP, a cutoff of 400 eV and no dipole correction. It has a shifted 2×2 mesh, Gaussian smearing of 0.2 eV, whose free energy it follows, and the PAW files Al and Cl.", "search": "The kicked atoms are given one common velocity, and the rest start still, at 0 K. Velocity Verlet moves them on VASP's forces, with no thermostat and a time step that keeps each move under about 0.1 Å. As bonds stretch, the electrons are solved again from spin-polarised starts, and a lower state is taken. A trial near the threshold then goes back to about where that state became the lower. The energy that it still gains is added to the outward motion of the kicked atoms and their ligands. A trial ends once the leading atom has turned back, or has come clear, with whatever it carries, by 2.5 Å more than the covalent radii's sum and at least 4 Å, or by 0.8 Å less once it's over the whole slab and pulled by under 0.2 eV/Å. One that does neither in 1.6 ps or 700 steps, or that nears the slab's next image, counts as not leaving. One that is clear counts as leaving if it has energy to spare. That is its kinetic energy along the normal, less the binding that remains and the numerical drift of the total energy, of which a hot molecule, or one with atoms that weren't kicked, is charged only its rise's share. The binding comes from the slab and the fragment calculated apart, each neutral and as it stands. Kicks are tried until one that takes it off and one that doesn't lie within 6%. That assumes that a stronger kick never does less, which can fail where the atom runs into others or can take them with it. Where that seemed likely, a weaker kick was tried too.", "limits": "This is one site and one direction, and counts only the first flight. What leaves is taken to be neutral, and the electrons stay in their lowest state that was found. Their total spin is free to change, which a real flight may be too quick for, and would then cost more. There are no vibrations, which would spread the threshold, and no spin–orbit coupling, which would lower it for a heavy open-shell atom. It isn't the ion energy at which sputtering begins, since an ion passes on only part of its energy, and that has to be turned outwards.", "check_against_measurements": "Three thresholds in r²SCAN were checked against electron-beam damage. A threshold's largest part is the energy to free an atom, which was checked by 24 elements' cohesive energies, without zero-point or spin–orbit terms. In r²SCAN those are a mean of 0.36 eV (6%) off, and the differences between elements 0.51 eV (25%), of which 94% have the right sign. The three thresholds meet the marks that were set beforehand, but those differences miss theirs, of 20%, so a comparison between elemental solids is rough. Its bonds to other elements weren't checked.", "slab": "Al₆₄Cl₁₂, over 90 Å². The slab was cut from the bulk crystal, with 8 atomic layers. The lowest 3 are held at the bulk's places. The modified layer is the lowest, in r²SCAN+rVV10 in our DFT code, of those that learned potentials proposed after 15,625 trial structures. A plasma leaves a layer that is less ordered, and often thicker. Its lattice is r²SCAN+rVV10's, from our DFT code. Its free atoms were relaxed in r²SCAN in VASP, to a largest force of 0.04 eV/Å.", "threshold_in_r²SCAN": {"eV": 3.33, "between_eV": [3.268, 3.402], "found": "as the middle of those two kicks, to within 2.0%", "the_Cl_leaves_just_above_it_as": "Cl₃Al"}, "the_kicked_atoms": {"about": "In r²SCAN, before the kick. Bonds are judged by distance, up to 1.25 times the covalent radii's sum, but none is counted between a compound's cations, and only one for an H on a non-metal. Bader's charges scatter by about 0.1 e between like atoms.", "kicked_mass_Da": 35.5, "depth_of_the_Cl_under_the_highest_atom_Å": 0.0, "bonds_to_the_rest_Å": {"Cl–Al": [2.08]}, "Bader_charges_e": {"the_kicked_Cl": -0.78, "mean_of_the_atoms_that_hold_it": {"Al": 2.37}}}, "frozen_removal_energy": {"about": "The energy to take the kicked atoms far away with every atom frozen, theirs and the slab's, as single points on the r²SCAN structure. The slab and the free atoms are each neutral, and each the lowest that a few starting spins led to. The other methods start from r²SCAN's electronic states, and only rVV10 has long-range dispersion. Nothing relaxes, so it's more than a desorption energy.", "eV": {"r²SCAN": 4.98, "r²SCAN+rVV10": 5.07, "PBEsol": 5.08, "RPBE": 4.63}, "the_methods": "agree that it costs energy", "spread_eV": 0.45, "spread_%_of_r²SCAN's": 9.1, "moments_in_r²SCAN_μB": {"free Cl": 1, "the slab that is left": 0.78}, "note": "The slab that is left has 0.8 μB in PBEsol and 0.8 μB in RPBE."}, "trials_in_r²SCAN": [{"kick_eV": 2.778, "outcome": "the Cl turned back", "after_fs": 497, "steps_calculated": 132, "highest_rise_Å": 2.72, "drift_of_the_total_energy_%_of_the_kick": -1.8}, {"kick_eV": 3.268, "outcome": "the Cl turned back", "after_fs": 513, "steps_calculated": 137, "highest_rise_Å": 3.09, "drift_of_the_total_energy_%_of_the_kick": -2.7}, {"kick_eV": 3.402, "outcome": "Cl₃Al leaves", "after_fs": 675, "steps_calculated": 179, "highest_rise_Å": 3.45, "kinetic_energy_along_the_normal_eV": 0.14, "binding_that_remains_eV": 0.07, "spare_eV": 0.08, "drift_of_the_total_energy_%_of_the_kick": -1.6}, {"kick_eV": 3.541, "outcome": "Cl₃Al leaves", "after_fs": 487, "steps_calculated": 131, "highest_rise_Å": 3.83, "kinetic_energy_along_the_normal_eV": 0.23, "binding_that_remains_eV": 0.06, "spare_eV": 0.18, "drift_of_the_total_energy_%_of_the_kick": -1.1}, {"kick_eV": 3.837, "outcome": "Cl₃Al leaves", "after_fs": 480, "steps_calculated": 130, "highest_rise_Å": 4.17, "kinetic_energy_along_the_normal_eV": 0.37, "binding_that_remains_eV": 0.09, "spare_eV": 0.3, "drift_of_the_total_energy_%_of_the_kick": -1.1}, {"kick_eV": 4.506, "outcome": "Cl₃Al leaves", "after_fs": 504, "steps_calculated": 138, "highest_rise_Å": 4.36, "kinetic_energy_along_the_normal_eV": 0.33, "binding_that_remains_eV": 0.13, "spare_eV": 0.2, "drift_of_the_total_energy_%_of_the_kick": -0.3}, {"kick_eV": 5.301, "outcome": "the Cl turned back", "after_fs": 176, "steps_calculated": 56, "highest_rise_Å": 2.41, "drift_of_the_total_energy_%_of_the_kick": -0.3}, {"kick_eV": 5.593, "outcome": "Cl₂Al leaves", "after_fs": 370, "steps_calculated": 123, "highest_rise_Å": 3.73, "kinetic_energy_along_the_normal_eV": 0.29, "binding_that_remains_eV": 0.16, "spare_eV": 0.13, "gained_by_changes_of_spin_state_eV": 0.02, "drift_of_the_total_energy_%_of_the_kick": -0.1}, {"kick_eV": 5.9, "outcome": "Cl₂Al leaves", "after_fs": 323, "steps_calculated": 98, "highest_rise_Å": 3.18, "kinetic_energy_along_the_normal_eV": 0.44, "binding_that_remains_eV": 0.11, "spare_eV": 0.34, "gained_by_changes_of_spin_state_eV": 0.03, "drift_of_the_total_energy_%_of_the_kick": -0.4}, {"kick_eV": 7.273, "outcome": "Cl comes clear, but would fall back", "after_fs": 136, "steps_calculated": 57, "highest_rise_Å": 4.05, "kinetic_energy_along_the_normal_eV": 0.25, "binding_that_remains_eV": 0.53, "spare_eV": -0.26, "gained_by_changes_of_spin_state_eV": 0.03, "drift_of_the_total_energy_%_of_the_kick": -0.2}, {"kick_eV": 7.673, "outcome": "Cl leaves", "after_fs": 107, "steps_calculated": 51, "highest_rise_Å": 4.09, "kinetic_energy_along_the_normal_eV": 1.1, "binding_that_remains_eV": 0.48, "spare_eV": 0.59, "gained_by_changes_of_spin_state_eV": 0.06, "drift_of_the_total_energy_%_of_the_kick": 0.3}], "the_slowest_flight_that_left": {"about": "In r²SCAN, after the kick of 3.402 eV. The rise, the kinetic energy and the pull are along the normal, for the centre of mass of the kicked atoms with any ligands that hung on them, less any that have broken away. Their moment is that within the PAW spheres, which hold only part of it.", "columns": ["fs", "rise_Å", "kinetic_energy_eV", "the_cell's_potential_energy_eV", "pull_back_eV_per_Å", "moment_μB"], "rows": [[13.99, 0.57, 2.56, 0.71, 2.36, 0.0], [27.03, 1.0, 1.45, 1.32, 2.79, 0.0], [59.76, 1.5, 0.04, 1.5, 1.26, 0.0], [231.18, 2.0, 0.32, 1.57, -0.31, 0.0], [270.14, 2.51, 0.22, 1.82, 0.98, 0.0], [348.05, 3.01, 0.08, 1.96, 1.83, 0.0]], "hardest_pull_eV_per_Å": 2.95, "at_a_rise_of_Å": 1.3, "as_Cl₃Al_comes_clear": {"angle_from_the_normal_deg": 34, "kinetic_energy_of_its_sideways_motion_eV": 0.06, "kinetic_energy_of_its_rotation_and_vibration_eV": 0.77, "kinetic_energy_of_the_slab_eV": 0.59, "largest_move_of_an_atom_of_the_slab_Å": 1.99}}, "least_energy_of_a_particle_that_could_give_the_kick": {"about": "By the kinematics of one elastic head-on collision, from the r²SCAN threshold. They hold only for one direct hit from behind the atom, as by an electron that has crossed a thin foil, and aren't thresholds for a plasma's ions.", "an_ion_eV": {"He": 9.15, "Ne": 3.61, "Ar": 3.35, "Kr": 3.99, "Xe": 4.98}, "an_electron_keV": 51.3}, "tests_of_the_method": {"The frozen removal energy in r²SCAN on a shifted 3×4 mesh": {"eV": 4.94, "difference_eV": -0.04, "difference_%": -0.8}}, "structure": {"about": "In Å, with atoms counted from 0.", "cell": [[11.281, 0.0, 0.0], [0.0, 7.977, 0.0], [0.0, 0.0, 29.3]], "symbols": ["Al", "Al", "Al", "Al", "Al", "Al", "Al", "Al", "Al", "Al", "Al", "Al", "Al", "Al", "Al", "Al", "Al", "Al", "Al", "Al", "Al", "Al", "Al", "Al", "Al", "Al", "Al", "Al", "Al", "Al", "Al", "Al", "Al", "Al", "Al", "Al", "Al", "Al", "Al", "Al", "Al", "Al", "Al", "Al", "Al", "Al", "Al", "Al", "Al", "Al", "Al", "Al", "Al", "Al", "Al", "Al", "Al", "Al", "Cl", "Cl", "Cl", "Cl", "Al", "Al", "Al", "Al", "Al", "Al", "Cl", "Cl", "Cl", "Cl", "Cl", "Cl", "Cl", "Cl"], "positions": [[1.41, 1.994, 2.0], [1.41, 5.983, 2.0], [4.23, 1.994, 2.0], [4.23, 5.983, 2.0], [7.051, 1.994, 2.0], [7.051, 5.983, 2.0], [9.871, 1.994, 2.0], [9.871, 5.983, 2.0], [2.82, 3.988, 3.41], [2.82, 0.0, 3.41], [5.64, 3.988, 3.41], [5.64, 0.0, 3.41], [8.461, 3.988, 3.41], [8.461, 0.0, 3.41], [0.0, 3.988, 3.41], [0.0, 0.0, 3.41], [4.23, 5.983, 4.82], [4.23, 1.994, 4.82], [7.051, 5.983, 4.82], [7.051, 1.994, 4.82], [9.871, 5.983, 4.82], [9.871, 1.994, 4.82], [1.41, 5.983, 4.82], [1.41, 1.994, 4.82], [5.655, 0.001, 6.26], [5.649, 3.99, 6.252], [8.452, -0.001, 6.223], [8.458, 3.985, 6.266], [7.061, 2.006, 7.739], [7.056, 5.97, 7.744], [9.853, 2.013, 7.711], [9.854, 5.946, 7.702], [8.491, 3.988, 9.252], [8.459, -0.017, 9.094], [-0.001, 3.993, 9.267], [-0.026, -0.005, 9.051], [9.889, 1.957, 10.577], [-4.891, -3.92, 16.176], [11.285, 3.981, 6.301], [11.272, 7.974, 6.236], [14.103, 3.988, 6.213], [14.09, 7.973, 6.308], [12.695, 5.969, 7.738], [12.692, 9.974, 7.739], [15.511, 6.0, 7.71], [15.524, 9.949, 7.72], [14.082, 7.996, 9.26], [14.124, 3.977, 9.062], [5.641, 7.965, 9.163], [5.638, 3.978, 9.115], [15.518, 9.98, 10.605], [15.518, 5.953, 10.55], [7.073, 9.992, 10.65], [7.085, 5.918, 10.724], [5.618, 3.978, 11.923], [2.865, 4.028, 11.904], [5.677, -0.02, 11.899], [2.637, 4.233, 16.157], [-5.365, -4.79, 14.186], [-4.766, -5.499, 17.522], [-6.714, -2.669, 16.636], [-3.309, -2.58, 16.001], [9.87, 6.024, 10.575], [1.407, 5.981, 10.592], [1.438, 2.049, 10.642], [0.036, -0.002, 11.836], [-2.797, 0.019, 11.919], [-1.103, 1.647, 14.789], [-0.943, 2.0, 16.82], [-8.323, -5.799, 16.168], [-2.874, 0.417, 14.31], [-1.144, 3.334, 13.498], [-6.451, -0.259, 13.836], [0.541, 0.286, 14.122], [1.22, 5.16, 17.363], [2.212, 4.894, 14.068]], "held_atoms": [0, 1, 2, 3, 4, 5, 6, 7, 8, 9, 10, 11, 12, 13, 14, 15, 16, 17, 18, 19, 20, 21, 22, 23], "kicked_atoms": [59], "direction_of_the_kick": [0, 0, 1], "moves_of_over_0.2_Å_by_the_end_of_the_trial_at_3.402_eV": {"Al 37": [-0.04, 1.69, 3.57], "Al 55": [0.04, -0.08, 0.26], "Al 57": [0.27, -0.3, -0.04], "Cl 58": [1.27, 0.55, 5.8], "Cl 59": [-2.14, 3.4, 2.38], "Cl 60": [0.41, -1.67, -0.78], "Cl 61": [-0.31, 1.88, 4.05], "Al 63": [0.04, -0.08, 0.19], "Al 67": [-0.24, -1.03, 0.4], "Cl 68": [-0.38, -1.92, 0.36], "Cl 69": [-0.96, 0.39, 1.14], "Cl 70": [-0.04, -1.08, -0.12], "Cl 71": [-0.54, -0.71, 1.19], "Cl 73": [-0.04, -0.39, -0.01], "Cl 74": [0.76, 0.64, -1.27], "Cl 75": [-0.35, -1.51, 0.0]}}, "run_times": ["r²SCAN relaxation in VASP (76 atoms): 1,384 s on 32 vCPUs (AMD EPYC).", "single point in VASP (r²SCAN), 12 runs (72 to 76 atoms): 214 to 2,857 s each on 32 vCPUs (AMD EPYC, Intel Xeon).", "single points of a free atom or molecule in VASP, in several spin states (r²SCAN), 7 runs (1 to 4 atoms): 31 to 71 s each on 16 vCPUs (AMD EPYC, Intel Xeon).", "a leg of a r²SCAN trajectory in VASP, 14 runs (76 atoms): 2,261 to 12,734 s each on 32 vCPUs (AMD EPYC, Intel Xeon).", "single points in VASP (r²SCAN, r²SCAN+rVV10, PBEsol, RPBE), 2 runs (75 to 76 atoms): 403 to 437 s each on 32 vCPUs (AMD EPYC).", "single points of a free atom or molecule in VASP, in several spin states (r²SCAN, r²SCAN+rVV10, PBEsol, RPBE) (1 atoms): 41 s on 16 vCPUs (AMD EPYC).", "r²SCAN single point in VASP, with Bader's charges by critic2 (76 atoms): 216 s on 32 vCPUs (AMD EPYC)."]}